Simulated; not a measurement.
{"formula": "Mg2NiSn2", "space_group": "C2/m", "property": "Bader charges", "method": {"name": "r²SCAN, with Bader's analysis of the density", "program": "our DFT code", "known_error": "In our tests on over 100 crystals, our DFT code's and VASP's mean charges of an element differed by 0.01 e in the median, and by about 0.3 e at most, in perchlorates, where our DFT code's match a calculation with all the electrons."}, "notes": ["Sites are numbered by element in the order of the structure's list, and are given only where an element's atoms differ by 0.05 e or more.", "A Bader charge is not an oxidation state: in a salt it's usually smaller, and in an alloy it also counts how the atoms share the space.", "Our own script averages the atoms' charges, and gives any maximum of the density on a bond between two like atoms of a non-metal or metalloid to those atoms.", "Electrons between the atoms, as in an electride, count as an atom's unless the density has a maximum there.", "The values leave out spin–orbit coupling.", "The remaining notes are on the crystal's structure and ground state.", "r²SCAN puts grey tin, the reference for Sn, about 0.1 eV per atom too far below white tin, the metal (against the real difference in Mehl et al., arXiv:2010.07168). So a metal's formation energy can be about 0.1 eV too high for each Sn atom, as our fit to measured intermetallics also finds, with a wide scatter. That changes its energy above the hull only where elemental Sn is a competing phase."], "values": {"mean_charges_e": {"Mg": 1.55, "Ni": -1.22, "Sn": -0.94}, "charges_of_unlike_sites_e": {"Sn1": -0.46, "Sn2": -1.42}, "mean_basin_volumes_Å3": {"Mg": 7.3, "Ni": 22.2, "Sn": 33.4}}, "structure": {"cell": {"a": 9.829, "b": 4.209, "c": 10.855, "beta": 112.66}, "sites": [["Mg", "4i", -0.0195, 0, 0.3168], ["Mg", "4i", 0.1868, 0, 0.1441], ["Ni", "4i", 0.2977, 0, 0.6738], ["Sn", "4i", 0.3354, 0, 0.447], ["Sn", "4i", 0.4647, 0, 0.116]], "relaxed_in": "r²SCAN", "starting_structure": "a guess, made by putting other elements into a known structure and scaling its cell"}, "ground_state": {"method": "r²SCAN", "program": "our DFT code", "energy_above_hull_meV_per_atom": 81, "magnetic_order": "none"}, "run_times": {"this_property": ["Our DFT code, r²SCAN single point with Bader charges (10 atoms, 540 k-points): 15 s on 16 vCPUs (AMD EPYC)."]}}